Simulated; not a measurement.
{"series": "Loss of OEt from Sb(OEt)Z2 as a radical, in the gas", "what_changes": "the ligand Z, which stays", "about": "These values are gathered from the members' own records, and the series may have further members that aren't given here. A pair of members is compared in the methods that have both. The methods disagree on it if two put it in opposite orders, each by more than any stated margin, and it's otherwise too close to tell if one is within that margin. Signs are counted likewise. A percentage is null where the mean size is within the margin. Agreement between methods doesn't show that they're right.", "quantities": [{"quantity": "the reaction's enthalpy at 298 K, in kJ/mol", "methods_and_checks": ["Single points, in Gaussian bases, on PBE0-D3(BJ) structures, with shared vibrational and spin–orbit terms. CCSD(T) is in a triple-zeta basis, with MP2's correction to quadruple zeta. A member may never have been made. The check that follows covers only the members that are marked as within it. On 36 measured main-group bond enthalpies (nearly all to H, halogens or alkyls, and none of them to Ga or In), ωB97M-V is off by a mean of 10 kJ/mol (3.1%), and passes the marks that were set beforehand."], "members": [{"member": "SbH2(OEt) (Z = H)", "ωB97M-V": 263.6, "PBE0-D3(BJ)": 252.9, "r²SCAN-D4": 248.4, "ωB97M(2)": 276.1, "CCSD(T)": 274.5}, {"member": "SbMe2(OEt) (Z = Me)", "ωB97M-V": 285.8, "PBE0-D3(BJ)": 273.3, "r²SCAN-D4": 270.9, "ωB97M(2)": 298.1, "CCSD(T)": 297.1}, {"member": "SbCl2(OEt) (Z = Cl)", "ωB97M-V": 298.9, "PBE0-D3(BJ)": 287.0, "r²SCAN-D4": 286.2, "ωB97M(2)": 313.8, "CCSD(T)": 312.2}, {"member": "Sb(OEt)3 (Z = OEt, ethoxo)", "ωB97M-V": 316.0, "PBE0-D3(BJ)": 300.1, "r²SCAN-D4": 299.4, "ωB97M(2)": 327.4, "CCSD(T)": 328.0}], "agreement": {"margin": 4.0, "all methods": {"on_each_member's_sign": {"agree": 4, "disagree": 0}, "on_each_pair's_order": {"agree": 6, "disagree": 0}}, "PBE0-D3(BJ) against ωB97M-V": {"on_each_member's_sign": {"agree": 4, "disagree": 0}, "on_each_pair's_order": {"agree": 6, "disagree": 0}, "mean_difference": -12.7, "mean_absolute_difference_as_percent_of_the_mean_size": 4.4, "mean_absolute_difference_in_changes_between_members_as_percent_of_their_mean_size": 9.5}, "r²SCAN-D4 against ωB97M-V": {"on_each_member's_sign": {"agree": 4, "disagree": 0}, "on_each_pair's_order": {"agree": 6, "disagree": 0}, "mean_difference": -14.9, "mean_absolute_difference_as_percent_of_the_mean_size": 5.1, "mean_absolute_difference_in_changes_between_members_as_percent_of_their_mean_size": 7.0}, "ωB97M(2) against ωB97M-V": {"on_each_member's_sign": {"agree": 4, "disagree": 0}, "on_each_pair's_order": {"agree": 6, "disagree": 0}, "mean_difference": 12.8, "mean_absolute_difference_as_percent_of_the_mean_size": 4.4, "mean_absolute_difference_in_changes_between_members_as_percent_of_their_mean_size": 6.3}, "CCSD(T) against ωB97M-V": {"on_each_member's_sign": {"agree": 4, "disagree": 0}, "on_each_pair's_order": {"agree": 6, "disagree": 0}, "mean_difference": 11.9, "mean_absolute_difference_as_percent_of_the_mean_size": 4.1, "mean_absolute_difference_in_changes_between_members_as_percent_of_their_mean_size": 4.6}}}, {"quantity": "the length of the bond that breaks, in Å", "methods_and_checks": ["Relaxed in PBE0-D3(BJ), in the DFT code. On 33 measured gas-phase bond lengths, PBE0-D3(BJ) is off by a mean of 0.009 Å (0.5%), and passes the marks that were set beforehand."], "members": [{"member": "SbH2(OEt) (Z = H)", "PBE0-D3(BJ)": 1.959}, {"member": "SbMe2(OEt) (Z = Me)", "PBE0-D3(BJ)": 1.98}, {"member": "SbCl2(OEt) (Z = Cl)", "PBE0-D3(BJ)": 1.923}, {"member": "Sb(OEt)3 (Z = OEt, ethoxo)", "PBE0-D3(BJ)": 1.96}]}]}